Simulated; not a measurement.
{"formula": "Li2MoO3(TeO3)", "space_group": "P2_1/c", "property": "an insulator's quasiparticle gap, as photoemission measures it", "method": {"name": "G₀W₀, starting from the crystal as relaxed in r²SCAN", "program": "dft", "settings": {"start": "PBE"}, "as_run": ["G₀W₀ from PBE, by the DFT code, on the structure that r²SCAN relaxed in the DFT code, with the screening's full dependence on frequency and without spin–orbit coupling or phonons."], "by_quantity": ["band gap, least direct gap: G₀W₀ from PBE"], "in_general": "One step of many-body perturbation theory corrects a starting functional's band edges for screened exchange and correlation. Excitons, phonons and spin–orbit coupling, which usually lower absorption edges, are left out. Started from r²SCAN it averaged 0.1 eV above 24 simple solids' measured gaps, and started from HSE06 0.3, scattering by 0.2. From r²SCAN, shallow filled d levels left gaps too narrow, by 1.4 eV in CuCl and 0.5 in ZnO, probably partly because our basis is incomplete. The DFT code calculates the quasiparticle levels. Our own scripts extrapolate them in plane waves and k-points, interpolate the corrections onto the crystal's denser bands, and for heavy atoms may estimate spin–orbit coupling from its effect in r²SCAN.", "caveats": ["One step of GW depends on its start. From PBE it usually leaves gaps too narrow, most with shallow filled d levels, or where it more than doubles PBE's gap."]}, "notes": ["G₀W₀ from PBE, by the DFT code, on the structure that r²SCAN relaxed in the DFT code, with the screening's full dependence on frequency and without spin–orbit coupling or phonons."], "values": {"band_gap_by_G₀W₀_from_PBE_in_eV": 5.1, "least_direct_gap_by_G₀W₀_from_PBE_in_eV": 5.19, "excess_of_the_least_direct_gap_over_the_band_gap_by_G₀W₀_from_PBE_in_eV": 0.09}, "structure": {"cell": {"a": 5.378, "b": 13.071, "c": 8.437, "beta": 124.49}, "sites": [["Li", "4e", 0.0335, 0.0685, 0.2348], ["Li", "4e", 0.2606, 0.1458, 0.0169], ["Mo", "4e", 0.4736, 0.0892, 0.7545], ["Te", "4e", 0.1845, 0.7081, 0.9351], ["O", "4e", 0.1661, 0.055, 0.7675], ["O", "4e", 0.1943, 0.691, 0.71], ["O", "4e", 0.2179, 0.2495, 0.6908], ["O", "4e", 0.3025, 0.0209, 0.1627], ["O", "4e", 0.3107, 0.091, 0.5078], ["O", "4e", 0.3329, 0.6553, 0.4652]], "relaxed_in": "r²SCAN", "starting_structure": "a measured one from the Crystallography Open Database"}, "notes_on_the_results": {"notes": ["Band gap by G₀W₀: 5.10 eV, indirect, from Γ to the zone-boundary point k = (0, 0, 0.5). The least direct gap is 5.19 eV, at Γ. Here k is in the reciprocal axes of the conventional cell.", "In PBE, G₀W₀'s two edge states lie 3.08 eV apart. With bare exact exchange in place of PBE's exchange and correlation they would lie 12.6 eV apart, so screening takes back 7.5 eV. The quasiparticles' weights Z are 0.76 at the top and 0.77 at the bottom.", "Convergence: 12 k-points, with the screening and the empty bands cut off at 100 eV, give an unconverged 5.01 eV. Extrapolating the mesh, from 8 and 12 points, changes that by 0.00 eV. Extrapolating the basis, by runs with harder PAW files and cutoffs of up to 260 eV on a coarser mesh, and by a remainder that is fitted to higher cutoffs in small cells, changes it by +0.09 eV. The numerical error is about ±0.06 eV, mostly from the basis.", "Spin–orbit coupling narrows r²SCAN's gap by 0.02 eV."], "on_the_method": {"caveats": ["The numerical error is about ±0.06 eV, mostly from the basis."], "uncertainty_of_the_calculation": {"band gap": "0.06 eV"}}}, "run_times": {"this_calculation": ["G₀W₀@PBE quasiparticle energies with their ground state, 3 runs (40 atoms): from 19 min (2 k-points, 2,497 bands, 165 eV screening cutoff) to 55 min (12 k-points, 1,254 bands, 100 eV screening cutoff) on 16 vCPUs (Intel Xeon), summing to 1.8 h.", "G₀W₀@PBE quasiparticle energies with their ground state, 2 runs (40 atoms, 2 k-points): 6.6 min (1,254 bands, 100 eV screening cutoff) and 14 min (1,338 bands, 105 eV screening cutoff) on 4 vCPUs (Intel Xeon).", "G₀W₀@PBE quasiparticle energies with their ground state (40 atoms, 2 k-points, 4,798 bands, 260 eV screening cutoff): 40 min on 60 vCPUs (Intel Xeon).", "r²SCAN single point with band energies (40 atoms, 20 k-points, bands at 6 k-points): 16 s on 16 vCPUs (Intel Xeon).", "r²SCAN single point with band energies (40 atoms, 20 k-points, bands at 1 k-point): 24 s on 4 vCPUs (Intel Xeon).", "r²SCAN+SOC single point with band energies (40 atoms, 20 k-points, with a search for the band edges over many further k-points): 30 s on 16 vCPUs (AMD EPYC).", "Together these used 70 vCPU-hours."]}}